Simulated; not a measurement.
{"material": "monolayer HfSe₂ on RuAl(110)", "family": "contacts to monolayer semiconductors", "design": {"channel": "HfSe2", "contact": "RuAl", "face": null}, "system": "monolayer HfSe₂ on RuAl(110)", "channel": "HfSe₂", "contact": "RuAl", "contact_structure": "B2", "contact_face": "(110)", "method": "One unstrained sheet on a slab of the contact, relaxed in r²SCAN+rVV10 by our DFT code, with 0.1 eV of Gaussian smearing, from a structure that the learned potential PET-MAD had chosen and relaxed. The free sheet's HSE06 band edges, with spin–orbit shifts from r²SCAN in VASP, are placed by the electrostatic potential at the sheet's innermost atoms. The values are the cells' weighted mean.", "check_against_measurements": {"summary": "Against published spectra of 18 monolayers on clean conductors (such as those of Bruix et al.), hole barriers were 0.20 eV off (root mean square, and 0.64 at worst), and the change from one channel to another 0.13 eV off, while three monolayer transistors' electron barriers (Xing et al. and Liu et al.) were 0.16 to 0.63 eV under the calculated ones. The change from one contact to another is much less sure: in those spectra it was 0.23 eV off, no better than predicting no change (0.20), and in devices, mostly of thicker flakes that were calculated as one sheet, it was 0.34 eV off against 0.42, a gain that rests on one laboratory's series, with only 5 of 14 large calculated changes measured at half their size or more. One more measured contact gave no result, as its relaxation didn't settle. A later comparison, with one spectrum each of MoSSe, WSSe, PtTe₂, phosphorene, arsenene and PbI₂ (such as that of Sakano et al.), was worse: their hole barriers were 0.38 eV off (0.73 for phosphorene), and a change of channel 0.41 eV, against 0.73 for predicting none. Beyond those, only the dichalcogenides of Mo and W, PtSe₂, InSe and GaSe were compared. The other properties, the metallic compounds and most of the other contacts weren't.", "properties": {"electron barrier": {"bar": "missed, with an error of 0.23 eV in a change of contact in spectra, against 0.20 for predicting no change, though it met the bar in devices and, over all the spectra, for a change of channel", "least_change_taken_as_resolved": "0.45 eV"}, "hole barrier": {"bar": "missed, with an error of 0.23 eV in a change of contact in spectra, against 0.20 for predicting no change, though it met the bar in devices and, over all the spectra, for a change of channel", "least_change_taken_as_resolved": "0.45 eV"}}, "failed": {"a barrier's change between two contacts, against spectra": "an error in a change of 0.23 eV, against a bar of 0.40 and 0.20 for predicting no change, though it beat that against devices"}}, "limits": "This is an ideal, clean and static contact to an undoped sheet, unlike a metal that is evaporated straight onto one. The free sheet's edges are moved rigidly, which leaves out the contact's screening of the gap and the mixing of their states. Barriers read from transistors can be far lower. Only pure Fe, Co and Ni have spin, and no charge density wave is looked for, though a contact's free top layer can relax into one. The sheet can shift one thin slab's work function by up to about 0.3 eV.", "caution": "Some of these results are doubtful; see the notes after them.", "definitions": "The electron barrier is the sheet's conduction edge less the Fermi level, and the hole barrier the Fermi level less its valence edge. The spacing is between the two facing planes of atoms. The work of separation parts the two without letting either relax.", "free_sheet": {"structure": "1T", "lattice_A": [3.754, 3.754], "ionisation_energy_eV": 5.908, "electron_affinity_eV": 4.772}, "values": {"electron_barrier_eV": 0.29, "hole_barrier_eV": 0.846, "work_function_of_slab_underside_eV": 4.864, "vacuum_level_change_on_adding_sheet_eV": 0.003, "rigid_work_of_separation_J_per_m2": 1.115, "spacing_between_outer_planes_A": 2.454}, "cells": [{"contact_thickness": "5 planes", "contact_strains": [0.0144, -0.0394], "area_A2": 97.66, "weight": 0.5, "values": {"electron_barrier_eV": 0.294, "hole_barrier_eV": 0.842, "work_function_of_slab_underside_eV": 4.872, "vacuum_level_change_on_adding_sheet_eV": -0.002, "rigid_work_of_separation_J_per_m2": 1.164, "spacing_between_outer_planes_A": 2.429}, "largest_force_eV_per_A": 0.037, "structure_from_learned_potential": {"cell_A": [[-1.877, 9.754, 0.0], [-9.386, -3.251, 0.0], [0.0, 0.0, 28.176]], "symbols": ["Hf", "Se", "Se", "Hf", "Se", "Se", "Hf", "Se", "Se", "Hf", "Se", "Se", "Hf", "Se", "Se", "Hf", "Se", "Se", "Hf", "Se", "Se", "Hf", "Se", "Se", "Ru", "Ru", "Ru", "Ru", "Ru", "Ru", "Ru", "Ru", "Al", "Al", "Al", "Al", "Al", "Al", "Al", "Al", "Ru", "Ru", "Ru", "Ru", "Ru", "Ru", "Ru", "Ru", "Al", "Al", "Al", "Al", "Al", "Al", "Al", "Al", "Ru", "Ru", "Ru", "Ru", "Ru", "Ru", "Ru", "Ru", "Al", "Al", "Al", "Al", "Al", "Al", "Al", "Al", "Ru", "Ru", "Ru", "Ru", "Ru", "Ru", "Ru", "Ru", "Al", "Al", "Al", "Al", "Al", "Al", "Al", "Al", "Ru", "Ru", "Ru", "Ru", "Ru", "Ru", "Ru", "Ru", "Al", "Al", "Al", "Al", "Al", "Al", "Al", "Al"], "positions_A": [[-14.842, 3.669, 19.627], [-14.842, 5.884, 21.076], [-12.962, 4.672, 17.935], [-16.791, 6.965, 19.576], [-16.726, 9.098, 21.156], [-14.918, 7.961, 17.966], [-11.116, 3.644, 19.551], [-11.109, 5.844, 21.059], [-9.168, 4.788, 18.036], [-12.955, 6.899, 19.486], [-12.991, 9.07, 20.999], [-11.052, 7.946, 17.775], [-14.913, 10.159, 19.519], [-14.843, 12.311, 21.117], [-13.133, 11.252, 17.874], [-7.363, 3.699, 19.682], [-7.366, 5.898, 21.176], [-5.57, 4.797, 17.959], [-9.202, 6.966, 19.569], [-9.315, 9.138, 21.044], [-7.288, 8.05, 17.986], [-11.172, 10.137, 19.384], [-11.149, 12.256, 21.065], [-9.275, 11.382, 17.942], [-4.743, -1.643, 15.568], [-8.69, -0.467, 15.59], [-0.009, 0.059, 15.536], [-3.966, 1.248, 15.554], [-7.922, 2.366, 15.559], [-3.254, 4.148, 15.628], [-7.262, 5.207, 15.595], [-2.63, 6.99, 15.623], [-4.953, 6.124, 15.376], [-7.026, -2.47, 15.364], [-9.638, 4.457, 15.398], [-2.398, -0.784, 15.398], [-6.312, 0.382, 15.402], [-1.676, 2.069, 15.357], [-5.587, 3.224, 15.372], [-0.884, 4.877, 15.37], [-4.576, 7.519, 13.357], [-6.688, -1.016, 13.357], [-9.269, 5.893, 13.357], [-1.995, 0.61, 13.357], [-5.984, 1.829, 13.357], [-1.291, 3.455, 13.357], [-5.28, 4.674, 13.357], [-9.973, 3.048, 13.357], [-2.933, 5.487, 13.399], [-6.922, 6.706, 13.399], [-7.626, 3.861, 13.399], [-2.229, 8.332, 13.399], [-4.341, -0.203, 13.399], [-9.034, -1.829, 13.399], [-3.637, 2.642, 13.399], [-8.33, 1.016, 13.399], [-2.581, 6.909, 11.248], [-6.57, 8.129, 11.248], [-7.274, 5.284, 11.248], [-11.263, 6.503, 11.248], [-3.989, 1.219, 11.248], [-8.682, -0.406, 11.248], [-3.285, 4.064, 11.248], [-7.978, 2.439, 11.248], [-10.325, 1.626, 11.236], [-4.928, 6.096, 11.236], [-5.632, 3.252, 11.236], [-9.621, 4.471, 11.236], [-4.224, 8.942, 11.236], [-8.917, 7.316, 11.236], [-1.643, 2.032, 11.236], [-6.336, 0.406, 11.236], [-9.973, 3.048, 9.123], [-4.576, 7.519, 9.123], [-5.28, 4.674, 9.123], [-9.269, 5.893, 9.123], [-1.995, 0.61, 9.123], [-6.688, -1.016, 9.123], [-1.291, 3.455, 9.123], [-5.984, 1.829, 9.123], [-8.33, 1.016, 9.112], [-2.933, 5.487, 9.112], [-3.637, 2.642, 9.112], [-7.626, 3.861, 9.112], [-2.229, 8.332, 9.112], [-6.922, 6.706, 9.112], [-9.034, -1.829, 9.112], [-4.341, -0.203, 9.112], [-7.978, 2.439, 7.0], [-2.581, 6.909, 7.0], [-3.285, 4.064, 7.0], [-7.274, 5.284, 7.0], [0.0, 0.0, 7.0], [-4.693, -1.626, 7.0], [-8.682, -0.406, 7.0], [-3.989, 1.219, 7.0], [-6.336, 0.406, 7.016], [-0.939, 4.877, 7.016], [-1.643, 2.032, 7.016], [-5.632, 3.252, 7.016], [-9.621, 4.471, 7.016], [-4.928, 6.096, 7.016], [-7.04, -2.439, 7.016], [-2.346, -0.813, 7.016]]}, "structure_after_dft": {"cell_A": [[-1.877, 9.754, 0.0], [-9.386, -3.251, 0.0], [0.0, 0.0, 28.176]], "symbols": ["Hf", "Se", "Se", "Hf", "Se", "Se", "Hf", "Se", "Se", "Hf", "Se", "Se", "Hf", "Se", "Se", "Hf", "Se", "Se", "Hf", "Se", "Se", "Hf", "Se", "Se", "Ru", "Ru", "Ru", "Ru", "Ru", "Ru", "Ru", "Ru", "Al", "Al", "Al", "Al", "Al", "Al", "Al", "Al", "Ru", "Ru", "Ru", "Ru", "Ru", "Ru", "Ru", "Ru", "Al", "Al", "Al", "Al", "Al", "Al", "Al", "Al", "Ru", "Ru", "Ru", "Ru", "Ru", "Ru", "Ru", "Ru", "Al", "Al", "Al", "Al", "Al", "Al", "Al", "Al", "Ru", "Ru", "Ru", "Ru", "Ru", "Ru", "Ru", "Ru", "Al", "Al", "Al", "Al", "Al", "Al", "Al", "Al", "Ru", "Ru", "Ru", "Ru", "Ru", "Ru", "Ru", "Ru", "Al", "Al", "Al", "Al", "Al", "Al", "Al", "Al"], "positions_A": [[-14.97, 3.504, 19.647], [-14.965, 5.717, 21.114], [-13.09, 4.549, 17.957], [-16.89, 6.765, 19.597], [-16.87, 8.946, 21.062], [-15.032, 7.753, 17.963], [-11.24, 3.494, 19.521], [-11.222, 5.674, 21.067], [-9.327, 4.638, 18.017], [-13.111, 6.738, 19.532], [-13.124, 8.944, 20.965], [-11.166, 7.704, 17.804], [-15.032, 9.996, 19.424], [-14.97, 12.114, 21.077], [-13.269, 11.13, 17.831], [-7.516, 3.442, 19.524], [-7.467, 5.616, 21.131], [-5.726, 4.7, 17.924], [-9.279, 6.757, 19.62], [-9.467, 8.968, 21.0], [-7.397, 7.868, 18.005], [-11.324, 9.958, 19.285], [-11.267, 12.061, 20.98], [-9.379, 11.055, 17.807], [-4.743, -1.675, 15.566], [-8.698, -0.389, 15.89], [-0.01, 0.101, 15.495], [-3.962, 1.229, 15.538], [-7.934, 2.365, 15.531], [-3.252, 4.129, 15.602], [-7.247, 5.184, 15.552], [-2.644, 7.005, 15.652], [-4.94, 6.112, 15.356], [-7.034, -2.459, 15.362], [-9.661, 4.482, 15.379], [-2.388, -0.78, 15.384], [-6.286, 0.357, 15.37], [-1.659, 2.085, 15.357], [-5.583, 3.202, 15.362], [-0.907, 4.9, 15.347], [-4.576, 7.519, 13.339], [-6.688, -1.016, 13.339], [-9.269, 5.893, 13.339], [-1.995, 0.61, 13.339], [-5.984, 1.829, 13.339], [-1.291, 3.455, 13.339], [-5.28, 4.674, 13.339], [-9.973, 3.048, 13.339], [-2.933, 5.487, 13.415], [-6.922, 6.706, 13.415], [-7.626, 3.861, 13.415], [-2.229, 8.332, 13.415], [-4.341, -0.203, 13.415], [-9.034, -1.829, 13.415], [-3.637, 2.642, 13.415], [-8.33, 1.016, 13.415], [-2.581, 6.909, 11.266], [-6.57, 8.129, 11.266], [-7.274, 5.284, 11.266], [-11.263, 6.503, 11.266], [-3.989, 1.219, 11.266], [-8.682, -0.406, 11.266], [-3.285, 4.064, 11.266], [-7.978, 2.439, 11.266], [-10.325, 1.626, 11.228], [-4.928, 6.096, 11.228], [-5.632, 3.252, 11.228], [-9.621, 4.471, 11.228], [-4.224, 8.942, 11.228], [-8.917, 7.316, 11.228], [-1.643, 2.032, 11.228], [-6.336, 0.406, 11.228], [-9.973, 3.048, 9.127], [-4.576, 7.519, 9.127], [-5.28, 4.674, 9.127], [-9.269, 5.893, 9.127], [-1.995, 0.61, 9.127], [-6.688, -1.016, 9.127], [-1.291, 3.455, 9.127], [-5.984, 1.829, 9.127], [-8.33, 1.016, 9.151], [-2.933, 5.487, 9.151], [-3.637, 2.642, 9.151], [-7.626, 3.861, 9.151], [-2.229, 8.332, 9.151], [-6.922, 6.706, 9.151], [-9.034, -1.829, 9.151], [-4.341, -0.203, 9.151], [-7.978, 2.439, 7.022], [-2.581, 6.909, 7.022], [-3.285, 4.064, 7.022], [-7.274, 5.284, 7.022], [0.0, 0.0, 7.022], [-4.693, -1.626, 7.022], [-8.682, -0.406, 7.022], [-3.989, 1.219, 7.022], [-6.336, 0.406, 7.02], [-0.939, 4.877, 7.02], [-1.643, 2.032, 7.02], [-5.632, 3.252, 7.02], [-9.621, 4.471, 7.02], [-4.928, 6.096, 7.02], [-7.04, -2.439, 7.02], [-2.346, -0.813, 7.02]]}}, {"contact_thickness": "6 planes", "contact_strains": [0.0144, -0.0394], "area_A2": 97.66, "weight": 0.5, "values": {"electron_barrier_eV": 0.286, "hole_barrier_eV": 0.85, "work_function_of_slab_underside_eV": 4.856, "vacuum_level_change_on_adding_sheet_eV": 0.008, "rigid_work_of_separation_J_per_m2": 1.066, "spacing_between_outer_planes_A": 2.478}, "largest_force_eV_per_A": 0.023, "structure_from_learned_potential": {"cell_A": [[-1.877, 9.754, 0.0], [-9.386, -3.251, 0.0], [0.0, 0.0, 30.31]], "symbols": ["Hf", "Se", "Se", "Hf", "Se", "Se", "Hf", "Se", "Se", "Hf", "Se", "Se", "Hf", "Se", "Se", "Hf", "Se", "Se", "Hf", "Se", "Se", "Hf", "Se", "Se", "Ru", "Ru", "Ru", "Ru", "Ru", "Ru", "Ru", "Ru", "Al", "Al", "Al", "Al", "Al", "Al", "Al", "Al", "Ru", "Ru", "Ru", "Ru", "Ru", "Ru", "Ru", "Ru", "Al", "Al", "Al", "Al", "Al", "Al", "Al", "Al", "Ru", "Ru", "Ru", "Ru", "Ru", "Ru", "Ru", "Ru", "Al", "Al", "Al", "Al", "Al", "Al", "Al", "Al", "Ru", "Ru", "Ru", "Ru", "Ru", "Ru", "Ru", "Ru", "Al", "Al", "Al", "Al", "Al", "Al", "Al", "Al", "Ru", "Ru", "Ru", "Ru", "Ru", "Ru", "Ru", "Ru", "Al", "Al", "Al", "Al", "Al", "Al", "Al", "Al", "Ru", "Ru", "Ru", "Ru", "Ru", "Ru", "Ru", "Ru", "Al", "Al", "Al", "Al", "Al", "Al", "Al", "Al"], "positions_A": [[-11.351, 4.924, 21.817], [-11.355, 7.122, 23.31], [-9.558, 6.02, 20.094], [-13.191, 8.19, 21.702], [-13.306, 10.361, 23.176], [-11.276, 9.274, 20.119], [-7.638, 4.879, 21.653], [-7.563, 7.034, 23.247], [-5.859, 5.97, 20.004], [-9.443, 8.143, 21.76], [-9.444, 10.358, 23.208], [-7.565, 9.146, 20.066], [-11.395, 11.44, 21.711], [-11.329, 13.572, 23.29], [-9.522, 12.436, 20.099], [-3.9, 4.857, 21.515], [-3.876, 6.976, 23.196], [-2.001, 6.103, 20.076], [-5.714, 8.121, 21.676], [-5.712, 10.318, 23.188], [-3.766, 9.265, 20.164], [-7.559, 11.372, 21.617], [-7.594, 13.543, 23.132], [-5.655, 12.419, 19.908], [-4.741, -1.547, 17.756], [-8.732, -0.422, 17.702], [0.012, -0.075, 17.73], [-3.997, 1.277, 17.67], [-7.956, 2.468, 17.687], [-3.294, 4.005, 17.722], [-7.244, 5.366, 17.758], [-2.527, 6.838, 17.692], [-4.873, 6.097, 17.5], [-7.065, -2.411, 17.505], [-9.578, 4.445, 17.502], [-2.364, -0.827, 17.527], [-6.387, 0.436, 17.528], [-1.629, 2.002, 17.493], [-5.665, 3.286, 17.486], [-0.916, 4.854, 17.532], [-4.576, 7.519, 15.487], [-6.688, -1.016, 15.487], [-9.269, 5.893, 15.487], [-1.995, 0.61, 15.487], [-5.984, 1.829, 15.487], [-1.291, 3.455, 15.487], [-5.28, 4.674, 15.487], [-9.973, 3.048, 15.487], [-2.933, 5.487, 15.537], [-6.922, 6.706, 15.537], [-7.626, 3.861, 15.537], [-2.229, 8.332, 15.537], [-4.341, -0.203, 15.537], [-9.034, -1.829, 15.537], [-3.637, 2.642, 15.537], [-8.33, 1.016, 15.537], [-2.581, 6.909, 13.394], [-6.57, 8.129, 13.394], [-7.274, 5.284, 13.394], [-11.263, 6.503, 13.394], [-3.989, 1.219, 13.394], [-8.682, -0.406, 13.394], [-3.285, 4.064, 13.394], [-7.978, 2.439, 13.394], [-10.325, 1.626, 13.359], [-4.928, 6.096, 13.359], [-5.632, 3.252, 13.359], [-9.621, 4.471, 13.359], [-4.224, 8.942, 13.359], [-8.917, 7.316, 13.359], [-1.643, 2.032, 13.359], [-6.336, 0.406, 13.359], [-9.973, 3.048, 11.233], [-4.576, 7.519, 11.233], [-5.28, 4.674, 11.233], [-9.269, 5.893, 11.233], [-1.995, 0.61, 11.233], [-6.688, -1.016, 11.233], [-1.291, 3.455, 11.233], [-5.984, 1.829, 11.233], [-8.33, 1.016, 11.266], [-2.933, 5.487, 11.266], [-3.637, 2.642, 11.266], [-7.626, 3.861, 11.266], [-2.229, 8.332, 11.266], [-6.922, 6.706, 11.266], [-9.034, -1.829, 11.266], [-4.341, -0.203, 11.266], [-7.978, 2.439, 9.137], [-2.581, 6.909, 9.137], [-3.285, 4.064, 9.137], [-7.274, 5.284, 9.137], [0.0, 0.0, 9.137], [-4.693, -1.626, 9.137], [-8.682, -0.406, 9.137], [-3.989, 1.219, 9.137], [-6.336, 0.406, 9.103], [-0.939, 4.877, 9.103], [-1.643, 2.032, 9.103], [-5.632, 3.252, 9.103], [-9.621, 4.471, 9.103], [-4.928, 6.096, 9.103], [-7.04, -2.439, 9.103], [-2.346, -0.813, 9.103], [-5.984, 1.829, 7.0], [-9.973, 3.048, 7.0], [-1.291, 3.455, 7.0], [-5.28, 4.674, 7.0], [-9.269, 5.893, 7.0], [-4.576, 7.519, 7.0], [-6.688, -1.016, 7.0], [-1.995, 0.61, 7.0], [-4.341, -0.203, 7.03], [-8.33, 1.016, 7.03], [-9.034, -1.829, 7.03], [-3.637, 2.642, 7.03], [-7.626, 3.861, 7.03], [-2.933, 5.487, 7.03], [-6.922, 6.706, 7.03], [-2.229, 8.332, 7.03]]}, "structure_after_dft": {"cell_A": [[-1.877, 9.754, 0.0], [-9.386, -3.251, 0.0], [0.0, 0.0, 30.31]], "symbols": ["Hf", "Se", "Se", "Hf", "Se", "Se", "Hf", "Se", "Se", "Hf", "Se", "Se", "Hf", "Se", "Se", "Hf", "Se", "Se", "Hf", "Se", "Se", "Hf", "Se", "Se", "Ru", "Ru", "Ru", "Ru", "Ru", "Ru", "Ru", "Ru", "Al", "Al", "Al", "Al", "Al", "Al", "Al", "Al", "Ru", "Ru", "Ru", "Ru", "Ru", "Ru", "Ru", "Ru", "Al", "Al", "Al", "Al", "Al", "Al", "Al", "Al", "Ru", "Ru", "Ru", "Ru", "Ru", "Ru", "Ru", "Ru", "Al", "Al", "Al", "Al", "Al", "Al", "Al", "Al", "Ru", "Ru", "Ru", "Ru", "Ru", "Ru", "Ru", "Ru", "Al", "Al", "Al", "Al", "Al", "Al", "Al", "Al", "Ru", "Ru", "Ru", "Ru", "Ru", "Ru", "Ru", "Ru", "Al", "Al", "Al", "Al", "Al", "Al", "Al", "Al", "Ru", "Ru", "Ru", "Ru", "Ru", "Ru", "Ru", "Ru", "Al", "Al", "Al", "Al", "Al", "Al", "Al", "Al"], "positions_A": [[-11.39, 4.866, 21.87], [-11.363, 7.079, 23.345], [-9.63, 6.018, 20.139], [-13.191, 8.138, 21.754], [-13.344, 10.341, 23.154], [-11.298, 9.224, 20.148], [-7.65, 4.86, 21.607], [-7.583, 6.99, 23.228], [-5.899, 5.971, 19.979], [-9.462, 8.123, 21.788], [-9.442, 10.347, 23.216], [-7.583, 9.122, 20.077], [-11.4, 11.397, 21.737], [-11.326, 13.542, 23.28], [-9.565, 12.395, 20.088], [-3.926, 4.821, 21.435], [-3.924, 6.914, 23.18], [-1.992, 6.079, 20.079], [-5.724, 8.112, 21.667], [-5.746, 10.295, 23.185], [-3.759, 9.234, 20.205], [-7.588, 11.359, 21.59], [-7.609, 13.532, 23.094], [-5.65, 12.361, 19.902], [-4.742, -1.532, 17.76], [-8.743, -0.433, 17.7], [0.015, -0.068, 17.664], [-3.999, 1.276, 17.613], [-7.952, 2.469, 17.659], [-3.3, 4.026, 17.774], [-7.235, 5.358, 17.717], [-2.517, 6.82, 17.665], [-4.876, 6.113, 17.486], [-7.055, -2.408, 17.502], [-9.576, 4.445, 17.503], [-2.36, -0.836, 17.536], [-6.394, 0.437, 17.516], [-1.634, 1.998, 17.489], [-5.655, 3.291, 17.482], [-0.9, 4.84, 17.517], [-4.576, 7.519, 15.474], [-6.688, -1.016, 15.474], [-9.269, 5.893, 15.474], [-1.995, 0.61, 15.474], [-5.984, 1.829, 15.474], [-1.291, 3.455, 15.474], [-5.28, 4.674, 15.474], [-9.973, 3.048, 15.474], [-2.933, 5.487, 15.529], [-6.922, 6.706, 15.529], [-7.626, 3.861, 15.529], [-2.229, 8.332, 15.529], [-4.341, -0.203, 15.529], [-9.034, -1.829, 15.529], [-3.637, 2.642, 15.529], [-8.33, 1.016, 15.529], [-2.581, 6.909, 13.384], [-6.57, 8.129, 13.384], [-7.274, 5.284, 13.384], [-11.263, 6.503, 13.384], [-3.989, 1.219, 13.384], [-8.682, -0.406, 13.384], [-3.285, 4.064, 13.384], [-7.978, 2.439, 13.384], [-10.325, 1.626, 13.363], [-4.928, 6.096, 13.363], [-5.632, 3.252, 13.363], [-9.621, 4.471, 13.363], [-4.224, 8.942, 13.363], [-8.917, 7.316, 13.363], [-1.643, 2.032, 13.363], [-6.336, 0.406, 13.363], [-9.973, 3.048, 11.242], [-4.576, 7.519, 11.242], [-5.28, 4.674, 11.242], [-9.269, 5.893, 11.242], [-1.995, 0.61, 11.242], [-6.688, -1.016, 11.242], [-1.291, 3.455, 11.242], [-5.984, 1.829, 11.242], [-8.33, 1.016, 11.255], [-2.933, 5.487, 11.255], [-3.637, 2.642, 11.255], [-7.626, 3.861, 11.255], [-2.229, 8.332, 11.255], [-6.922, 6.706, 11.255], [-9.034, -1.829, 11.255], [-4.341, -0.203, 11.255], [-7.978, 2.439, 9.137], [-2.581, 6.909, 9.137], [-3.285, 4.064, 9.137], [-7.274, 5.284, 9.137], [0.0, 0.0, 9.137], [-4.693, -1.626, 9.137], [-8.682, -0.406, 9.137], [-3.989, 1.219, 9.137], [-6.336, 0.406, 9.13], [-0.939, 4.877, 9.13], [-1.643, 2.032, 9.13], [-5.632, 3.252, 9.13], [-9.621, 4.471, 9.13], [-4.928, 6.096, 9.13], [-7.04, -2.439, 9.13], [-2.346, -0.813, 9.13], [-5.984, 1.829, 7.014], [-9.973, 3.048, 7.014], [-1.291, 3.455, 7.014], [-5.28, 4.674, 7.014], [-9.269, 5.893, 7.014], [-4.576, 7.519, 7.014], [-6.688, -1.016, 7.014], [-1.995, 0.61, 7.014], [-4.341, -0.203, 7.029], [-8.33, 1.016, 7.029], [-9.034, -1.829, 7.029], [-3.637, 2.642, 7.029], [-7.626, 3.861, 7.029], [-2.933, 5.487, 7.029], [-6.922, 6.706, 7.029], [-2.229, 8.332, 7.029]]}}], "notes_on_the_results": {"notes": ["the sheet is chemically bound, by over 1 J/m², so mixed states may lie in its gap, and the barriers only say where the free sheet's edges would lie"]}, "run_times": ["starting structure from the learned potential PET-MAD, 2 runs (104 to 120 atoms): 91 to 99 s each on 16 vCPUs (AMD EPYC).", "r²SCAN+rVV10 relaxation in our DFT code, 2 runs (104 to 120 atoms): 383 to 591 s each on 60 vCPUs (AMD EPYC).", "r²SCAN+rVV10 single point in our DFT code, 2 runs (104 to 120 atoms): 145 to 208 s each on 60 vCPUs (AMD EPYC).", "r²SCAN+rVV10 single points on the whole and its two parts in our DFT code, 2 runs (104 to 120 atoms): 151 to 189 s each on 60 vCPUs (AMD EPYC)."]}